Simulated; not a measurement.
{"material": "Pm-3m LuPd(110) on Fm-3m CoSi₂(111)", "family": "joints between two conductors", "design": {"substrate": "CoSi2", "film": "LuPd", "fit": 1}, "method": "One abrupt interface between two stoichiometric slabs in vacuum, at 0 K, with the film strained to the substrate. Indices are on the axes of each space group's standard setting. Each crystal was relaxed beforehand in r²SCAN+rVV10 in VASP. The learned potential PET-MAD ranked its faces and endings, and with D3 chose the arrangement, and but for magnetic metals and some other magnets set the film's thinning and inner displacements and each slab's far face, which DFT holds as they are. r²SCAN+rVV10 in our DFT code (PAW, 480 eV, dipole correction) relaxed up to 6 Å on each side of the interface, and the same atoms of each slab alone, for up to three pairs of endings. The values are those of the pair with the highest work of separation less the cost of its two cuts, which is the potential's less what the bare slabs gain in DFT.", "check_against_measurements": {"summary": "The works were compared with published values for 30 pairs. The 6 pairs of solid elements, whose values rest on estimated surface energies, were 0.27 J/m² off (root mean square), but the 24 of a metal on a carbide, nitride or boride, mostly measured as liquid drops and then raised by 28% (the median by which the solid metals' calculated surface energies exceed their liquids' measured surface tensions), were 1.3 J/m² too high on average, and their differences hardly beat predicting none (1.15 against 1.26 J/m²). The work functions of 41 faces, nearly all of elements, were 0.31 eV off, and 0.11 eV too low on average. Works between other compounds, and the distance, are unchecked. About a fifth of the library was added after this comparison: most of its magnets, ordered alloys and semimetals, every crystal of over 24 atoms, and those with Pr, Nd or a noble gas.", "properties": {"work of separation": {"bar": "missed, with an error in a change of 1.18 J/m², against a bar of 0.45 and 1.44 for predicting no change", "least_change_taken_as_resolved": "1.45 J/m²"}, "contact potential": {"bar": "missed, with an error in a change of 0.41 eV, against a bar of 0.30 and 0.82 for predicting no change", "least_change_taken_as_resolved": "0.45 eV"}}}, "known_limit": "Where our DFT code holds a lanthanide's 4f shell in the core, it uses pslibrary's PAW files with an added f projector. That projector was set by agreement with VASP, so a repeat in VASP isn't wholly independent.", "warnings": ["The 4f electrons of Lu are held in the core, as for a trivalent atom, by pslibrary's PAW files with an added f projector that was set by agreement with VASP.", "Nothing tests how far the two crystals would react in time, or whether this interface could be grown. Other faces, endings or oxygen contents can give very different values."], "substrate": {"formula": "CoSi2", "space_group": "Fm-3m", "lattice_lengths_A": [5.308, 5.308, 5.308], "face": "(111)", "cells_in_the_ending": 1, "outer_planes_before_relaxing": "Si, Co at 0.8 Å, Si at 1.5 Å", "on_the_relaxed_bare_face": "each element's outermost atom lies at a depth of 0.0 Å for Si and 0.6 Å for Co", "bare_work_function_eV": 5.23}, "film": {"formula": "LuPd", "space_group": "Pm-3m", "lattice_lengths_A": [3.395, 3.395, 3.395], "face": "(110)", "cells_in_the_ending": 1, "outer_planes_before_relaxing": "LuPd, LuPd at 2.4 Å", "on_the_relaxed_bare_face": "each element's outermost atom lies at a depth of 0.0 Å for Lu and 0.3 Å for Pd", "note": "The lattice lengths are the unstrained crystal's, and the bare levels the strained film's.", "bare_work_function_eV": 3.59}, "fit": "4 cells of LuPd(110) on 5 of CoSi₂(111), with [001] along [1-21], in 61.0 Å² and 100 atoms; the film is strained by −2.3% and −4.3% in the plane and +3.6% along its normal", "values": {"work_of_separation_J_per_m2": 3.21, "shortest_distance_across_A": 2.44, "contact_potential_eV": -1.64}, "standard_errors": {}, "definitions": {"work_of_separation_J_per_m2": "The energy to part the interface into two relaxed slabs, with the film still strained.", "shortest_distance_across_A": "The shortest distance between an atom of the substrate and one of the film.", "contact_potential_eV": "The film's work function less the substrate's, on the bare faces that join."}, "search": ["the learned potential PET-MAD, with D3's dispersion, relaxed 32 placings, and has a work of separation of 3.22 J/m² for this one", "CoSi₂ ends, before relaxing and in one cell of its face, in Si, Co at 0.8 Å, Si at 1.5 Å", "LuPd ends, before relaxing and in one cell of its face, in LuPd, LuPd at 2.4 Å"], "other_endings": [], "bonding": "shortest distance across 2.44 Å (Pd–Si, the film's atom first); contacts within 1.17 times their covalent radii and 0.7 Å of both atoms' shortest: Pd–Si 8.2 per nm² at 2.44–2.88 Å, Lu–Si 19.7 per nm² at 2.73–3.28 Å, Pd–Co 4.9 per nm² at 2.87–2.99 Å, Lu–Co 13.1 per nm² at 2.90–3.44 Å", "structure": {"cell_A": [[0.0, 6.501, 0.0], [-9.383, -3.25, 0.0], [0.0, 0.0, 35.84]], "symbols": "Si Co Si Si Co Si Si Co Si Si Co Si Si Co Si Si Co Si Si Co Si Si Co Si Si Co Si Si Co Si Si Co Si Si Co Si Si Co Si Si Co Si Si Co Si Si Co Si Si Co Si Si Co Si Si Co Si Si Co Si Lu Pd Lu Pd Lu Pd Lu Pd Lu Pd Lu Pd Lu Pd Lu Pd Lu Pd Lu Pd Lu Pd Lu Pd Lu Pd Lu Pd Lu Pd Lu Pd Lu Pd Lu Pd Lu Pd Lu Pd", "substrate_atoms": 60, "positions_from_the_learned_potential_A": [[-7.51, 2.17, 6.67], [-7.51, -0.0, 7.29], [-5.63, 1.08, 8.06], [-7.51, 0.0, 9.59], [-5.64, 1.08, 10.36], [-7.51, 2.17, 11.13], [-5.64, 1.09, 12.65], [-7.52, 2.16, 13.43], [-7.5, -0.0, 14.21], [-7.54, 2.17, 15.7], [-7.47, 0.01, 16.56], [-5.53, 1.1, 16.96], [-3.76, 2.17, 6.67], [-3.76, -0.0, 7.29], [-1.88, 1.08, 8.06], [-3.76, 0.0, 9.59], [-1.88, 1.08, 10.36], [-3.76, 2.17, 11.13], [-1.87, 1.09, 12.65], [-3.76, 2.16, 13.41], [-3.76, -0.01, 14.17], [-3.76, 2.19, 15.64], [-3.76, -0.08, 16.48], [-1.97, 1.1, 16.95], [-5.64, -1.08, 6.67], [-5.63, 3.25, 7.29], [-3.76, 4.33, 8.06], [-5.63, 3.25, 9.59], [-3.76, 4.33, 10.36], [-5.63, -1.08, 11.13], [-3.76, 4.34, 12.65], [-5.64, -1.08, 13.42], [-5.64, 3.25, 14.15], [-5.63, -1.1, 15.67], [-5.66, 3.26, 16.46], [-3.76, 4.25, 17.18], [-0.01, 2.17, 6.67], [-0.0, 6.5, 7.29], [-7.51, -2.17, 8.06], [-0.0, 0.0, 9.59], [-7.51, -2.17, 10.36], [-0.0, 2.17, 11.13], [-7.51, -2.17, 12.65], [-9.37, -1.09, 13.43], [-0.01, -0.0, 14.2], [-9.36, -1.07, 15.69], [-0.05, 0.01, 16.55], [-7.56, -2.2, 17.1], [-1.88, 5.42, 6.67], [-1.88, 3.25, 7.29], [-0.0, 4.33, 8.06], [-1.88, 3.25, 9.59], [-0.01, 4.33, 10.36], [-1.88, 5.42, 11.13], [-9.38, 1.08, 12.65], [-1.87, 5.42, 13.42], [-1.87, 3.25, 14.14], [-1.88, 5.4, 15.67], [-1.86, 3.26, 16.45], [-9.35, 1.06, 17.1], [-6.13, -0.88, 29.17], [-3.79, 3.99, 28.86], [-3.78, -0.89, 26.56], [-6.13, 3.99, 26.74], [-6.12, -0.89, 24.14], [-3.77, 3.99, 24.14], [-3.77, -0.84, 21.69], [-6.09, 3.99, 21.66], [-5.91, -0.86, 18.91], [-3.79, 3.93, 19.6], [-1.44, 5.62, 29.17], [-8.48, 0.74, 28.86], [-8.47, 2.36, 26.56], [-1.43, 3.99, 26.74], [-1.42, 5.61, 24.14], [-8.46, 0.74, 24.14], [-8.52, 2.34, 21.66], [-1.46, 4.0, 21.66], [-1.64, 5.65, 18.9], [-8.34, 0.7, 19.31], [-6.13, 2.37, 29.17], [-3.79, 0.74, 28.86], [-3.78, 2.36, 26.56], [-6.13, 0.74, 26.74], [-6.12, 2.36, 24.14], [-3.77, 0.74, 24.14], [-3.78, 2.32, 21.78], [-6.14, 0.74, 21.49], [-6.24, 2.5, 19.18], [-3.78, 0.93, 19.22], [-1.44, 2.37, 29.17], [-8.48, -2.51, 28.86], [-8.47, -0.89, 26.56], [-1.43, 0.74, 26.74], [-1.42, 2.36, 24.14], [-8.46, -2.51, 24.14], [-8.41, -0.91, 21.66], [-1.41, 0.74, 21.48], [-1.34, 2.51, 19.19], [-8.61, -2.53, 19.3]], "relaxed_positions_A": [[-7.51, 2.17, 6.67], [-7.51, -0.0, 7.29], [-5.63, 1.08, 8.06], [-7.51, 0.0, 9.59], [-5.64, 1.08, 10.36], [-7.51, 2.17, 11.13], [-5.64, 1.09, 12.66], [-7.52, 2.17, 13.44], [-7.5, -0.0, 14.21], [-7.54, 2.18, 15.71], [-7.46, 0.01, 16.56], [-5.54, 1.11, 16.97], [-3.76, 2.17, 6.67], [-3.76, -0.0, 7.29], [-1.88, 1.08, 8.06], [-3.76, 0.0, 9.59], [-1.88, 1.08, 10.36], [-3.76, 2.17, 11.13], [-1.87, 1.09, 12.66], [-3.75, 2.17, 13.41], [-3.75, -0.01, 14.18], [-3.75, 2.2, 15.66], [-3.75, -0.07, 16.5], [-1.96, 1.1, 16.96], [-5.64, -1.08, 6.67], [-5.63, 3.25, 7.29], [-3.76, 4.33, 8.06], [-5.63, 3.25, 9.59], [-3.76, 4.33, 10.36], [-5.63, -1.08, 11.13], [-3.75, 4.34, 12.65], [-5.63, -1.08, 13.42], [-5.64, 3.25, 14.16], [-5.62, -1.11, 15.68], [-5.65, 3.26, 16.47], [-3.75, 4.26, 17.2], [-0.01, 2.17, 6.67], [-0.0, 6.5, 7.29], [-7.51, -2.17, 8.06], [-0.0, 0.0, 9.59], [-7.51, -2.17, 10.36], [-0.0, 2.17, 11.13], [-7.51, -2.17, 12.66], [-9.37, -1.08, 13.44], [-0.01, -0.0, 14.2], [-9.35, -1.07, 15.7], [-0.05, 0.0, 16.55], [-7.55, -2.2, 17.12], [-1.88, 5.42, 6.67], [-1.88, 3.25, 7.29], [-0.0, 4.33, 8.06], [-1.88, 3.25, 9.59], [-0.01, 4.33, 10.36], [-1.88, 5.42, 11.13], [-9.38, 1.08, 12.66], [-1.87, 5.43, 13.42], [-1.87, 3.25, 14.15], [-1.88, 5.39, 15.68], [-1.85, 3.26, 16.47], [-9.34, 1.05, 17.13], [-6.13, -0.89, 29.18], [-3.79, 3.99, 28.88], [-3.78, -0.89, 26.58], [-6.12, 3.99, 26.75], [-6.12, -0.89, 24.15], [-3.77, 3.98, 24.15], [-3.77, -0.84, 21.68], [-6.09, 3.99, 21.68], [-5.9, -0.86, 18.94], [-3.79, 3.92, 19.62], [-1.44, 5.62, 29.18], [-8.48, 0.74, 28.88], [-8.47, 2.36, 26.58], [-1.43, 3.99, 26.75], [-1.42, 5.61, 24.15], [-8.46, 0.73, 24.15], [-8.53, 2.34, 21.68], [-1.45, 3.99, 21.68], [-1.63, 5.64, 18.93], [-8.32, 0.7, 19.34], [-6.13, 2.36, 29.18], [-3.79, 0.74, 28.88], [-3.78, 2.36, 26.58], [-6.12, 0.74, 26.75], [-6.12, 2.36, 24.15], [-3.77, 0.73, 24.15], [-3.77, 2.32, 21.78], [-6.13, 0.73, 21.48], [-6.24, 2.49, 19.21], [-3.77, 0.91, 19.19], [-1.44, 2.36, 29.18], [-8.48, -2.51, 28.88], [-8.47, -0.89, 26.58], [-1.43, 0.74, 26.75], [-1.42, 2.36, 24.15], [-8.46, -2.52, 24.15], [-8.4, -0.92, 21.67], [-1.42, 0.73, 21.46], [-1.32, 2.49, 19.21], [-8.61, -2.54, 19.32]], "largest_force_eV_per_A": 0.032}, "run_times": ["structure search with the learned potential PET-MAD and D3 (100 atoms): 187 s on 16 vCPUs (AMD EPYC).", "r²SCAN+rVV10 relaxation of a slab in our DFT code, 2 runs (40 to 100 atoms): 153 to 540 s each on 16 vCPUs (AMD EPYC, Intel Xeon).", "r²SCAN+rVV10 single point of a slab in our DFT code, 2 runs (40 to 100 atoms): 89 to 780 s each on 16 vCPUs (AMD EPYC).", "r²SCAN+rVV10 relaxation of a slab in our DFT code (60 atoms): 42 s on 16 vCPUs (AMD EPYC).", "r²SCAN+rVV10 single point of a slab in our DFT code (60 atoms): 54 s on 16 vCPUs (AMD EPYC)."]}